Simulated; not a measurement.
{"formula": "Y5PtBi2", "space_group": "Pnma", "property": "Bader charges", "method": {"name": "r²SCAN+rVV10, with Bader's analysis of the density", "program": "our DFT code", "known_error": "In our tests on over 100 crystals, our DFT code's and VASP's mean charges of an element differed by 0.01 e in the median, and by about 0.3 e at most, in perchlorates, where our DFT code's match a calculation with all the electrons."}, "notes": ["Sites are numbered by element in the order of the structure's list, and are given only where an element's atoms differ by 0.05 e or more.", "A Bader charge is not an oxidation state: in a salt it's usually smaller, and in an alloy it also counts how the atoms share the space.", "Our own script averages the atoms' charges, and gives any maximum of the density on a bond between two like atoms of a non-metal or metalloid to those atoms.", "Electrons between the atoms, as in an electride, count as an atom's unless the density has a maximum there.", "The values leave out spin–orbit coupling."], "caution": "The crystal's structure or ground state is in some doubt; see the notes after the results.", "values": {"mean_charges_e": {"Y": 1.43, "Pt": -3.15, "Bi": -2.0}, "charges_of_unlike_sites_e": {"Y1": 1.3, "Y2": 1.58, "Y3": 1.48, "Y4": 1.4}, "mean_basin_volumes_Å3": {"Y": 19.2, "Pt": 41.1, "Bi": 43.5}}, "structure": {"cell": {"a": 12.409, "b": 8.947, "c": 8.076}, "sites": [["Y", "4c", -0.0008, 0.25, 0.0493], ["Y", "4c", 0.2091, 0.25, 0.3342], ["Y", "4c", 0.3074, 0.25, 0.8671], ["Y", "8d", 0.0692, 0.0444, 0.6781], ["Pt", "4c", 0.4888, 0.25, 0.0781], ["Bi", "8d", 0.1734, 0.5077, 0.0625]], "relaxed_in": "r²SCAN+rVV10", "starting_structure": "a calculated one from the Materials Cloud three-dimensional crystals database, as copied in the data set Massive Atomic Diversity"}, "ground_state": {"method": "r²SCAN+rVV10", "program": "our DFT code", "energy_above_hull_meV_per_atom": 0, "magnetic_order": "ferromagnetic", "kind_of_order_is_decided_in_this_method": false}, "notes_on_the_results": {"notes": ["The remaining notes are on the crystal's structure and ground state.", "The magnetic order is undecided, since a rougher run with opposed spins, which are slight within the atomic spheres, ended near or below parallel spins and wasn't followed up. DFT often gives a metal weak moments that the real one lacks, so this one's may not be real."]}, "run_times": {"this_property": ["Our DFT code, r²SCAN+rVV10 single point with Bader charges (32 atoms, 96 k-points, spin-polarised): 3.1 min on 16 vCPUs (AMD EPYC)."]}}